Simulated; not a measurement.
{"formula": "BaCu3Zn2", "space_group": "P6/mmm", "property": "orbital make-up of the electronic states", "method": {"name": "r²SCAN, with Löwdin's projections of the states", "program": "our DFT code", "known_error": "In our tests on 61 crystals, our DFT code and VASP agreed within 0.05 eV on a centre and 1 point on a share nine times in ten, but another choice of orbitals often changes a share by 10 to 60% of itself, and typically moves a centre by 0.1 eV, or by 0.3 for an early metal's d and 0.7 for a metal's p."}, "notes": ["Our DFT code projects the states on free atoms' orbitals, made orthogonal by Löwdin's method, and our own script averages over energy, so counts and shares are approximate.", "A shell's centre is the mean energy of the middle 80% of its filled states, over all its element's atoms, and its marks are the means around their 10% and 90% points. Its count includes its share of the bonds, so a formally empty shell has one too.", "In our tests against measurement (in arXiv:1505.05245 and arXiv:2007.11150), r²SCAN put the d states of Zn and Cd 1.6 to 3.2 eV too high.", "Energies are from the Fermi level, and states are counted down to −12 eV, or −17 for Ba 5p and Zn 3d. A shell may have gaps between its marks, so its centre is a mean and needn't be a level. Weight in a distant band can pull a mark far out, and the centre too.", "Densities of states are of both spins, and are converged to about 5%, except beside narrow peaks and in dips. Those at the Fermi level are averaged over about 0.1 eV, so beside a steep edge they take in its tail.", "The empty d shell of Ba is projected on for the shares, and not for the counts.", "The d shell of Ba is wide enough to take in part of the neighbours' states, so its weight at the Fermi level can be too high.", "These states are calculated without spin–orbit coupling, which would split Ba 5p."], "caution": "Some of these results are doubtful; see the notes after them.", "structure": {"cell": {"a": 5.629, "c": 3.902}, "sites": [["Ba", "1a", 0, 0, 0], ["Cu", "3g", 0.5, 0, 0.5], ["Zn", "2c", "1/3", "2/3", 0]], "relaxed_in": "r²SCAN", "starting_structure": "a calculated one from the Alexandria database"}, "values": {"filled_shells": {"Ba 5p": {"electrons_per_atom": 6.0, "centre_eV": -13.67, "lower_mark_eV": -14.0, "upper_mark_eV": -12.7}, "Cu 3d": {"electrons_per_atom": 9.8, "centre_eV": -3.06, "lower_mark_eV": -3.8, "upper_mark_eV": -2.5}, "Zn 3d": {"electrons_per_atom": 10.0, "centre_eV": -7.51, "lower_mark_eV": -7.7, "upper_mark_eV": -7.3}}, "states_at_the_fermi_level_per_eV_per_atom": 0.43, "mean_states_per_eV_per_atom_in_ranges_from_the_fermi_level": {"−1.5 to 0 eV": 0.39, "−0.3 to 0 eV": 0.37, "0 to 0.3 eV": 0.47, "0 to 1.5 eV": 0.47}, "shares_at_the_fermi_level_percent": {"Ba 5d": 38, "Cu 3d": 10, "Zn 3d": 1, "the rest": 51}, "states_at_the_fermi_level_per_eV_per_atom_of_its_element": {"Ba 5d": 0.99, "Cu 3d": 0.083, "Zn 3d": 0.013}}, "ground_state": {"method": "r²SCAN", "program": "our DFT code", "energy_above_hull_meV_per_atom": 80, "magnetic_order": "none"}, "notes_on_the_results": {"notes": ["Within 1.5 eV of the Fermi level the density of states, per eV and atom and averaged over about 0.1 eV, is highest (0.62) at −0.90 eV. Within 1.5 eV of the Fermi level it is lowest (0.28) at −1.30 eV.", "The rest of the states lies in shells that aren't named, such as most elements' outer s, or in no orbital, as between the atoms. At the Fermi level it is so large that the named shells are a poor description. Most metals' empty p shells aren't projected on, so their neighbours' counts and shares take in part of that weight.", "The remaining notes are on the crystal's structure and ground state.", "Another structure of this formula, one from Alexandria in space group Cmcm, lies 76 meV per atom below the crystal."]}, "run_times": {"this_property": ["Our DFT code, r²SCAN single point with density of states, 2 runs (6 atoms, 441 k-points, 3,332-point k-mesh for the density of states): 29 s each on 4 vCPUs (Intel Xeon).", "Of these, the runs added for the analysis of the shells (methods run: r²SCAN) used 1.9 vCPU-minutes.", "Of these, the runs added for the analysis of the Fermi level (methods run: r²SCAN) used 1.9 vCPU-minutes.", "A calculation may also rest on runs that weren't added for it."]}}